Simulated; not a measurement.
{"formula": "Fe2SnI8", "space_group": "C2/m", "property": "Bader charges", "method": {"name": "r²SCAN+U+rVV10 (U = 2.5 eV on Fe), with Bader's analysis of the density", "program": "our DFT code", "known_error": "In our tests on over 100 crystals, our DFT code's and VASP's mean charges of an element differed by 0.01 e in the median, and by about 0.3 e at most, in perchlorates, where our DFT code's match a calculation with all the electrons."}, "notes": ["A Bader charge is not an oxidation state: in a salt it's usually smaller, and in an alloy it also counts how the atoms share the space.", "Our own script averages the atoms' charges, and gives any maximum of the density on a bond between two like atoms of a non-metal or metalloid to those atoms.", "The values leave out spin–orbit coupling.", "The remaining notes are on the crystal's structure and ground state.", "In our tests on five chlorides and bromides, the gap in r²SCAN with a U was up to 1.5 eV too narrow.", "r²SCAN+U+rVV10 can choose the wrong magnetic order, or give one to a crystal that really has none."], "structure": {"cell": {"a": 14.996, "b": 8.537, "c": 7.058, "beta": 94.57}, "sites": [["Fe", "4i", 0.1782, 0, 0.6246], ["Sn", "2a", 0, 0, 0], ["I", "4i", 0.1799, 0, 0.2609], ["I", "4i", 0.3387, 0, 0.7569], ["I", "8j", 0.0912, 0.2398, 0.7398]], "relaxed_in": "r²SCAN+U+rVV10 (U = 2.5 eV on Fe)", "starting_structure": "a calculated one, made by putting other elements into a structure from the Materials Project or the Crystallography Open Database and relaxing it with the learned potential PET-OMat"}, "values": {"mean_charges_e": {"Fe": 1.13, "Sn": 0.99, "I": -0.41}, "mean_basin_volumes_Å3": {"Fe": 14.2, "Sn": 24.6, "I": 49.3}}, "ground_state": {"method": "r²SCAN+U+rVV10", "program": "our DFT code", "energy_above_hull_meV_per_atom": 116, "magnetic_order": "antiferromagnetic"}, "run_times": {"this_property": ["Our DFT code, r²SCAN+U+rVV10 single point with Bader charges (11 atoms, 90 k-points, spin-polarised): 3.4 min on 16 vCPUs (Intel Xeon)."]}}